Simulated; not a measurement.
{"title": "Selective deposition: H₂ [hydrogen] on what Ru(cymene)(chd) [(1,3-cyclohexadiene)(p-cymene)ruthenium] leaves on Cu₂O(100) with 5.6 bridging OH per nm² (a model of copper's native oxide)", "notation": "A star marks what is bound to the surface. ·H marks a molecule or ligand that has taken up a hydrogen. cymene is p-cymene and chd is 1,3-cyclohexadiene. Where an atom is called the face's, it may be the fragment's.", "series": [{"series": "Selective deposition: H₂ [hydrogen] on what Ru(cymene)(chd) [(1,3-cyclohexadiene)(p-cymene)ruthenium] leaves on each surface", "what_changes": "the surface"}, {"series": "Selective deposition: H₂ [hydrogen] on what each precursor leaves on Cu₂O(100) with 5.6 bridging OH per nm² (a model of copper's native oxide)", "what_changes": "the precursor"}, {"series": "Selective deposition: each co-reactant on what Ru(cymene)(chd) [(1,3-cyclohexadiene)(p-cymene)ruthenium] leaves on Cu₂O(100) with 5.6 bridging OH per nm² (a model of copper's native oxide)", "what_changes": "the co-reactant"}], "method": {"slab": "The slab was cut from the bulk crystal, with 4 planes of Cu, and an H on each outer O of both sides, so that every Cu is Cu(I) with two bonds. The whole slab was relaxed, and its lower half then held. Three anneals of 1.5 ps from 550 K in r²SCAN+rVV10 found no lower form. It carries the product of the fastest first reaction that was found, Ru(cymene)(chd) → C₁₆H₂₁Ru* + H*, by C–H scission, and then H₂O leaves to the gas, taking the face's OH with it. For this record DFT relaxed all but the 56 held atoms of the slab's 156 (Cu₆₄RuC₁₆H₃₆O₃₉), in a periodic cell of 11.96 by 11.96 Å at 90° (1.43 nm²) that is 30 Å high.", "dft": "Plane-wave PAW DFT, with a cutoff of 540 eV (around which the plane waves fade out), the Γ point alone, Gaussian smearing of 0.01 eV and a dipole correction. Each gas is one molecule in a box, at the same cutoff. Structures were converged on r²SCAN+rVV10's own forces, to 0.03 eV/Å unless a doubt says otherwise, by our optimiser, in which a learned potential only chooses the next point. Each energy is then a single point with a search for lower electronic states, magnetic ones included. The values in HSE06-D3(BJ), optB88-vdW and rev-vdW-DF2 are such single points on r²SCAN+rVV10's structures, and not those methods' own minima or saddles. ωB97M-V was run only where r²SCAN+rVV10 gives the slab a gap of over 1.2 eV in all the states concerned.", "search_for_poses": "The bound state is the lowest unreacted one that the searches for reactions met, so only places near the reacting sites were tried.", "search_for_reactions": "The sorts of reaction were chosen by rule, from the molecule's groups and the face's sites. Each was searched with the potential PET-MAD (PET-MAD-S 1.6, learned from r²SCAN without spin), with D3(BJ) added, from many docked starts at a few sites of each kind, by climbing from half-made bonds and by driving them. A second search with a learned potential proposed further paths. DFT followed the likeliest paths of the likeliest sorts, going by their tops and by how firmly their products are held. A product is its own path's, where one was joined, and a lower one may lie at another site. A saddle has a negative curvature in DFT, and was followed down on both sides. No barrier was searched for between the gas, the bound state and a path's own start. A lower path, or another reaction altogether, may exist.", "warnings": "The optimiser's points go through the program's interface for dynamics, which can warn of a trajectory's energy whenever the search jumps to an unrelated structure. A real change of electronic state at a given structure shows against its single point, and is then listed as a doubt.", "states": "All of these are r²SCAN+rVV10's, unless a key names another method. An atom's number is its place in the cell, and a bonded neighbour is any atom within about 1.3 times the sum of the covalent radii, which at a saddle can be a mere contact. Energies count from the surface before the step, with any arriving gas far away. An imaginary wavenumber is from DFT's curvature along a direction that the optimiser's model gave, so its size is a lower limit. A slab's gap and edges are those of the whole thin slab at its k-points, surface states and underside included, so they aren't the material's own. Where a molecule has no bound empty level, its LUMO is a state of its box. The dipole is the whole cell's, and is positive where its positive end is on top. Positions are those of the molecule and the atoms that hold it, with the vacuum along +z."}, "known_errors": ["This method's transition states missed our check against measurements: r²SCAN+rVV10 put 18 of 19, mostly of small molecules on silicon and metals, lower against the gas than experiments do, and was off by 0.38 eV on average (76% of their mean size, or 3.7 decades in a rate at 250 °C), and rev-vdW-DF2 by 0.30 eV (59%). A second check judged r²SCAN+rVV10's mean errors by pass marks that we fixed beforehand. Its measurements are mostly of small molecules, and its desorptions mostly of weakly bound ones, near 200 K. The 55 free-energy barriers to desorption from metals were 22% off, mostly too high, which passes, but is no better than guessing one value for all (rev-vdW-DF2 was 30% off, mostly too low, and misses). Without Au and Ag r²SCAN+rVV10's error is 32%, which would miss. The 31 on bare oxides and graphite were 18% off, which passes (rev-vdW-DF2 was 29% off, and misses). The 20 prefactors of desorption were 1.5 decades off, mostly too high, which only just passes, but is no better than guessing one value for all. The 16 free-energy barriers to a first reaction on metals were 26% off, mostly too low, which misses (rev-vdW-DF2 was 26% off, mostly too low, and misses). The 14 free-energy barriers to a layer's decomposition on metals were 51% off, mostly too high, which misses, and is no better than guessing one value for all (rev-vdW-DF2 was 50% off, and misses). The worst was four times too high, in a perfect layer that left its fragments no free site, and 3 more layers gave no value. The 10 chances that a precursor reacts at a collision were 4.2 decades off, too high in 8, which misses, and is no better than guessing one value for all (rev-vdW-DF2 was 4.0 decades off, too high in 8, and misses). About half of those references are our estimates from the dose that saturates a face, whereas the calculation is for its best site. The 12 chances that H₂ or CH₄ reacts at a collision with a metal were 1.6 decades off, too high in 12, which passes (rev-vdW-DF2 was 1.0 decades off, too high in 10, and passes). The 43 full layers' densities were 27% off, which misses. On metals the outcome was right for 42 of 43 molecules that react on heating, and 18 of 27 that leave whole, which misses. Another 5 of its slowest cases hadn't ended. No rate was checked for a precursor of Mo, Ru or Hf, on a native oxide, or for any precursor on a layer.", "In r²SCAN+rVV10, 39 bound states moved by 0.02 eV on average (1% of the binding), and by 0.2 eV at most. The tops of 34 fastest reactions moved by 0.11 eV (11% of the barrier): four were lower by 0.1 to 0.5 eV, and three were higher, the worst by 0.8 and 1.2 eV. Once a slower reaction's top fell by 0.5 eV, which made it the fastest. Both searches share their potentials and their rules for sites, so they can miss the same path.", "Outside the rates, energies are electronic ones, extrapolated to no smearing, with no zero-point, thermal or entropy terms and no spin–orbit coupling. They hold for this slab and coverage, and the slab's size wasn't varied for this case.", "The face is one ideal slab, without steps, defects or impurities other than any that its description names, and it carries one such molecule in each cell.", "These are calculated steps on ideal slabs, and no forecast of whether or where a film grows, even where the methods agree. A rule that we built on such steps called 22 of 50 published cases of selective deposition rightly (44%), where always saying “no selectivity” gets 25."], "doubts": ["A real native oxide is disordered, can have Cu(II) at its top, and has the metal beneath it. This slab has none of those, and no Cu that lacks a bond.", "The fragment is taken as given. By r²SCAN+rVV10 at 250 °C and 10 Pa it forms at 10^-3.6 s⁻¹ for each site. That first reaction has doubts of its own."], "binding": {"value": {"quantity": "adsorption energy, which is negative where it binds. With its sign turned it's the barrier to desorption, if none lies in the way of adsorption", "eV": {"r²SCAN+rVV10": -0.1, "HSE06-D3(BJ)": -0.12, "optB88-vdW": -0.13, "rev-vdW-DF2": -0.1}, "agreement": "The slab's 4 methods with dispersion agree on the sign, and span 0.03 eV, about a value near zero."}, "held_by": "no bond or hydrogen bond, going by distances", "shortest_distances_Å": {"its H to the face's H": 2.17}, "states": {"the surface alone": {"bonded_neighbours_Å": {"H113": "O98 0.97"}, "bader_charges_e": {"H113": 0.56}, "gap_eV": {"r²SCAN+rVV10": 1.17, "HSE06-D3(BJ)": 2.33}, "band_edges_from_the_vacuum_eV": {"r²SCAN+rVV10": {"highest_filled": -3.74, "lowest_empty": -2.57}, "HSE06-D3(BJ)": {"highest_filled": -4.43, "lowest_empty": -2.1}}, "dipole_e_Å": 0.35}, "the free molecule": {"bonded_neighbours_Å": {"H157": "H158 0.74", "H158": "H157 0.74"}, "bader_charges_e": {"H157": 0.0, "H158": 0.0}, "homo_lumo_gap_eV": {"r²SCAN+rVV10": 10.91, "HSE06-D3(BJ)": 11.49}}, "the bound molecule": {"bonded_neighbours_Å": {"H113": "O98 0.96", "H157": "H158 0.75", "H158": "H157 0.75"}, "bader_charges_e": {"H113": 0.57, "H157": -0.03, "H158": 0.03, "sum over the atoms from the gas": 0.0}, "gap_eV": {"r²SCAN+rVV10": 1.17, "HSE06-D3(BJ)": 2.34}, "dipole_e_Å": 0.36}}, "vibrations": {"method": "r²SCAN+rVV10, harmonic, with imaginary wavenumbers written as negative", "moving_atoms": "H2", "zero_point_energy_less_the_reactants_eV": 0.07, "wavenumbers_per_cm": [4333, 429, 284, 283, 177, 125]}, "positions_Å": "O98 -6.02 8.96 14.98; H113 -5.24 8.95 15.54; H157 -4.57 7.94 17.35; H158 -4.28 7.47 16.85"}, "reactions": [{"sort": "displacement of the fragment's cymene", "equation": "Ru(cymene)(C₆H₇)* + H₂ → Ru(C₆H₇)(H₂)* + cymene, with the co-reactant's H–H bond parted", "outcome": "DFT joined no sound path from the reactants to the product. Nor did it find a saddle near the proposed top.", "doubts": ["Some of these results are doubtful; see the notes after them."], "values": [{"quantity": "barrier, from the bound molecule to the constrained top", "eV": {"HSE06-D3(BJ)": 1.63, "optB88-vdW": 1.47, "rev-vdW-DF2": 1.54}}, {"quantity": "energy of the constrained top, from the reactants apart", "eV": {"HSE06-D3(BJ)": 1.5, "optB88-vdW": 1.34, "rev-vdW-DF2": 1.44}}, {"quantity": "reaction energy with the by-product in the gas, from the reactants apart", "eV": {"r²SCAN+rVV10": 1.63, "HSE06-D3(BJ)": 1.85, "optB88-vdW": 1.75, "rev-vdW-DF2": 1.62}, "agreement": "The slab's 4 methods with dispersion agree on the sign, and span 0.23 eV, or 14% of r²SCAN+rVV10's value."}], "states": [{"state": "the constrained top", "lengths_Å": {"Ru119–H158": 2.28, "Ru119–C123": 2.21, "Ru119–C124": 2.34, "Ru119–C125": 2.74, "Ru119–C126": 3.08, "Ru119–C128": 2.92, "Ru119–C129": 2.41, "Ru119–H157": 3.05, "H157–H158": 0.77}, "bonded_neighbours_Å": {"Ru119": "C146 2.10, C148 2.11, C147 2.11, C149 2.19, C123 2.21, C124 2.34, C129 2.41", "C123": "C124 1.42, C129 1.42, C121 1.51, Ru119 2.21", "C124": "H137 1.08, C125 1.41, C123 1.42, Ru119 2.34", "C125": "H138 1.08, C124 1.41, C126 1.41", "C126": "C128 1.40, C125 1.41, C127 1.50", "C128": "H142 1.09, C126 1.40, C129 1.42", "C129": "H143 1.09, C128 1.42, C123 1.42, Ru119 2.41", "H157": "H158 0.77", "H158": "H157 0.77"}, "bader_charges_e": {"Ru119": 0.53, "C123": -0.08, "C124": -0.1, "C125": -0.07, "C126": -0.02, "C128": -0.07, "C129": -0.11, "H157": -0.11, "H158": 0.04}, "gap_eV": {"r²SCAN+rVV10": 1.17, "HSE06-D3(BJ)": 2.26}, "dipole_e_Å": 0.22}, {"state": "the surface after the step", "is": "a minimum", "lengths_Å": {"Ru119–H158": 1.58, "Ru119–H157": 1.65, "H157–H158": 1.94}, "bonded_neighbours_Å": {"Ru119": "H158 1.58, H157 1.65, C148 2.11, C149 2.15, C147 2.19, C146 2.22, O97 2.26, Cu88 2.81", "H157": "Ru119 1.65", "H158": "Ru119 1.58"}, "bader_charges_e": {"Ru119": 0.6, "H157": -0.29, "H158": -0.14}, "gap_eV": {"r²SCAN+rVV10": 1.12, "HSE06-D3(BJ)": 2.23}, "band_edges_from_the_vacuum_eV": {"r²SCAN+rVV10": {"highest_filled": -4.24, "lowest_empty": -3.11}, "HSE06-D3(BJ)": {"highest_filled": -4.87, "lowest_empty": -2.64}}, "dipole_e_Å": -0.08, "other_bonds_since_the_reactants": "Cu81–Cu94, Cu88–Ru119 and O97–Ru119 formed"}], "positions_Å": {"the constrained top": "Ru119 -0.51 8.08 17.19; C120 3.53 6.06 18.12; C121 2.61 7.25 17.79; C122 2.95 8.44 18.68; C123 1.17 6.81 17.89; C124 0.38 6.98 19.06; C125 -0.82 6.28 19.23; C126 -1.28 5.31 18.31; C127 -2.51 4.50 18.57; C128 -0.54 5.16 17.14; C129 0.60 5.97 16.89; H130 3.40 5.76 19.16; H131 4.57 6.34 17.97; H132 3.30 5.20 17.48; H133 2.79 7.53 16.75; H134 3.94 8.82 18.43; H135 2.22 9.24 18.56; H136 2.97 8.15 19.74; H137 0.75 7.60 19.86; H138 -1.41 6.48 20.13; H139 -3.39 5.15 18.66; H140 -2.43 3.95 19.51; H141 -2.69 3.79 17.77; H142 -0.84 4.44 16.39; H143 1.17 5.81 15.98; C146 0.67 9.61 16.38; C147 -0.35 9.20 15.41; C148 -1.67 9.38 16.01; C149 -1.71 9.91 17.32; H157 -1.13 9.20 19.96; H158 -0.98 8.96 19.24", "the surface after the step": "Ru119 0.68 6.76 15.80; H157 0.33 5.17 16.09; H158 1.36 6.40 17.18"}, "notes_on_the_results": {"doubts": ["Its top is no saddle, but a structure on the way that stands in for one, so it's rough.", "In the adsorbed complex the molecule comes within 2.7 Å of its periodic image, so the values are those of a crowded layer."]}}, {"sort": "transfer of its hydrogen to the fragment's cymene", "equation": "Ru(cymene)(C₆H₇)* + H₂ → RuH(C₆H₇)(cymene·H)*", "reacting_bonds": {"where_the_path's_search_began": "with its hydrogen going to a C atom bonded to three C and one Ru", "bonds_to_form": ["H158–C126", "Ru119–H157"], "bonds_to_break": ["H157–H158"], "bonds_free_to_break_or_stay": ["Ru119–C126"]}, "outcome": "Two saddles were found on the path.", "values": [{"quantity": "barrier, from the bound molecule to the highest saddle", "eV": {"r²SCAN+rVV10": 1.53, "HSE06-D3(BJ)": 1.66, "rev-vdW-DF2": 1.54}}, {"quantity": "energy of the highest saddle, from the reactants apart", "eV": {"r²SCAN+rVV10": 1.44, "HSE06-D3(BJ)": 1.54, "optB88-vdW": 1.33, "rev-vdW-DF2": 1.44}, "agreement": "The slab's 4 methods with dispersion agree on the sign, and span 0.21 eV, or 15% of r²SCAN+rVV10's value."}, {"quantity": "reaction energy with all the products on the surface, from the reactants apart", "eV": {"r²SCAN+rVV10": 0.9, "HSE06-D3(BJ)": 0.88, "optB88-vdW": 0.98, "rev-vdW-DF2": 1.03}, "agreement": "The slab's 4 methods with dispersion agree on the sign, and span 0.15 eV, or 17% of r²SCAN+rVV10's value."}], "states": [{"state": "saddle 1", "is": "a saddle", "energy_eV": 1.44, "lengths_Å": {"H158–C126": 3.01, "Ru119–H157": 2.5, "H157–H158": 0.77, "Ru119–C126": 2.3}, "angles_deg": {"H157–H158–C126": 125, "Ru119–C126–H158": 47, "H158–H157–Ru119": 59, "C126–Ru119–H157": 94}, "imaginary_wavenumber_per_cm": 187, "bonded_neighbours_Å": {"Ru119": "C146 2.09, C148 2.12, C149 2.13, C125 2.14, C147 2.16, C126 2.30, C124 2.52", "C126": "C128 1.42, C125 1.43, C127 1.50, Ru119 2.30", "H157": "H158 0.77", "H158": "H157 0.77"}, "bader_charges_e": {"Ru119": 0.57, "C126": -0.08, "H157": 0.0, "H158": -0.05, "sum over the atoms from the gas": -0.05}, "gap_eV": {"r²SCAN+rVV10": 1.17, "HSE06-D3(BJ)": 2.31}, "dipole_e_Å": 0.32, "other_bonds_since_the_reactants": "Cu81–Cu94 formed, and Ru119–C123, Ru119–C128 and Ru119–C129 parted"}, {"state": "the path's end", "is": "a minimum", "energy_eV": 0.9, "lengths_Å": {"H158–C126": 1.27, "Ru119–H157": 1.64, "H157–H158": 1.91, "Ru119–C126": 2.39}, "bonded_neighbours_Å": {"Ru119": "H157 1.64, H158 1.76, C148 2.13, C146 2.15, C149 2.16, C147 2.18, C125 2.21, C126 2.39, O97 2.29", "C126": "H158 1.27, C128 1.48, C125 1.48, C127 1.53, Ru119 2.39", "H157": "Ru119 1.64", "H158": "C126 1.27, Ru119 1.76"}, "bader_charges_e": {"Ru119": 0.76, "C126": 0.0, "H157": -0.25, "H158": -0.06, "sum over the atoms from the gas": -0.31}, "gap_eV": {"r²SCAN+rVV10": 1.16, "HSE06-D3(BJ)": 2.27}, "dipole_e_Å": 0.24, "other_bonds_since_the_reactants": "Cu81–Cu94, O97–Ru119 and Ru119–H158 formed, and Ru119–C123, Ru119–C124, Ru119–C128 and Ru119–C129 parted"}]}], "rates": {"about": "Rates are by transition-state theory, from each named method's energies on r²SCAN+rVV10's structures, with a value for each temperature. The spread is the range of the methods' logarithms. rev-vdW-DF2 and optB88-vdW are close kin, so their agreement shows little. Gases are ideal, with their translation, rigid rotation, symmetry number and spin. Calculated vibrations are r²SCAN+rVV10's harmonic ones, of the whole molecule and of the surface's light atoms that it engages. A small imaginary one counts as real, and any under 50 cm⁻¹ is raised to that. Estimated vibrations come from a rule of ours, which turns a gas's rigid motions into soft vibrations and is fitted to calculated ones, so their prefactors are only typical ones. On 919 calculated states, most of them outside that fit, it misses the free energy's thermal part by 12% on average (about 13-fold in a rate at 280 °C), and by far more with bulky ligands, so it's shifted to match a like calculated state where there is one. Where H₂ meets a precursor's fragment, the estimate for a top or an added product is instead the median of the like calculated ones, which misses those by 7% on average. Every site is taken to cover 0.2 nm², to match the calculated one, to ignore its neighbours and to trap each molecule that strikes it while it's empty. Desorption follows from that by detailed balance. “At once” marks a constant over kT/h, about 10¹³ s⁻¹, where this theory fails and no spread is given. A reaction's rate is how fast an unreacted site is converted for good, if that were its only reaction. A product can fall back until its by-product leaves, or until a further step uses it up, which is assumed to take a second. Only the time that a site spends unreacted is counted, so a rate can exceed that step's. The rate includes the wait for a molecule, so it can't exceed the collisions, and methods that all reach that limit may still differ on the barrier. Tunnelling, other conformers and a weakly bound molecule's free gliding are left out, so the spread isn't the whole error. These are single steps on an ideal face, and not rates of growth.", "celsius": [150, 250, 350, 450], "gas_pressure_Pa": 10, "log10_collisions_with_a_site_per_second": [5.3, 5.2, 5.2, 5.1], "the_whole_molecule": {"vibrations": "calculated", "entropy_of_adsorption_J_per_mol_K_at_250_C_and_1_bar": -87, "desorption": {"log10_rate_constant_per_second": {"r²SCAN+rVV10": ["at once", "at once", "at once", "at once"], "rev-vdW-DF2": ["at once", "at once", "at once", "at once"], "optB88-vdW": ["at once", "at once", "at once", "at once"], "HSE06-D3(BJ)": ["at once", "at once", "at once", "at once"]}}, "log10_share_of_sites_taken_if_it_did_not_react": {"r²SCAN+rVV10": [-8.2, -8.3, -8.3, -8.3], "rev-vdW-DF2": [-8.2, -8.3, -8.3, -8.3], "optB88-vdW": [-7.8, -8.0, -8.0, -8.1], "HSE06-D3(BJ)": [-7.9, -8.0, -8.1, -8.1], "spread": [0.4, 0.3, 0.3, 0.2]}}, "reactions": [{"equation": "Ru(cymene)(C₆H₇)* + H₂ → Ru(C₆H₇)(H₂)* + cymene, with the co-reactant's H–H bond parted", "note": "A constrained structure stands in for its transition state, so its rate is rough.", "vibrations": "calculated and estimated", "over_its_transition_state_from_the_bound_molecule": {"log10_prefactor_per_second_at_250_C": 11.9, "arrhenius_activation_energy_eV_at_250_C": {"r²SCAN+rVV10": 1.52, "rev-vdW-DF2": 1.5, "optB88-vdW": 1.43, "HSE06-D3(BJ)": 1.59}, "log10_rate_constant_per_second": {"rev-vdW-DF2": [-6.0, -2.6, -0.3, 1.4], "optB88-vdW": [-5.1, -1.9, 0.3, 1.9], "HSE06-D3(BJ)": [-3.4, -1.0, 0.8]}}, "log10_chance_that_a_colliding_molecule_reacts_before_it_leaves": {"rev-vdW-DF2": [-19.5, -16.1, -13.7, -12.0], "optB88-vdW": [-18.2, -15.1, -12.9, -11.3], "HSE06-D3(BJ)": [-20.2, -16.7, -14.2, -12.5]}, "log10_rate_per_site_per_second_if_it_were_the_only_reaction": {"rev-vdW-DF2": [-14.2, -10.9, -8.6, -6.9], "optB88-vdW": [-13.0, -9.8, -7.7, -6.2], "HSE06-D3(BJ)": [-15.0, -11.5, -9.1, -7.3]}}, {"equation": "Ru(cymene)(C₆H₇)* + H₂ → RuH(C₆H₇)(cymene·H)*", "note": "By r²SCAN+rVV10 at 150 °C its product mostly falls back, so its rate rests on the assumed further step, and would be higher if that is quicker.", "vibrations": "calculated and estimated", "over_its_transition_state_from_the_bound_molecule": {"log10_prefactor_per_second_at_250_C": 12.4, "log10_rate_constant_per_second": {"r²SCAN+rVV10": [-5.8, -2.3, 0.0, 1.7], "rev-vdW-DF2": [-5.9, -2.4, 0.0, 1.7], "optB88-vdW": [-5.0, -1.7, 0.6, 2.2], "HSE06-D3(BJ)": [-7.3, -3.5, -1.0, 0.9], "spread": [2.3, 1.8, 1.6]}}, "log10_rate_per_site_per_second_if_it_were_the_only_reaction": {"r²SCAN+rVV10": [-23.0, -20.6, -19.0, -17.8], "rev-vdW-DF2": [-24.5, -21.8, -20.0, -18.7], "optB88-vdW": [-23.9, -21.4, -18.4], "HSE06-D3(BJ)": [-22.8, -20.5, -18.9, -17.8]}}]}, "run_times": ["r²SCAN+rVV10 relaxation, with the learned potential PET-MAD choosing the steps, 9 runs (134 to 158 atoms): 125 to 824 s each on 16 vCPUs (AMD EPYC, Intel Xeon).", "r²SCAN+rVV10 single point, with a search for lower electronic states, 15 runs (134 to 158 atoms): 270 to 1,133 s each on 16 vCPUs (AMD EPYC, Intel Xeon).", "r²SCAN+rVV10 relaxation of a molecule in the DFT code, with the learned potential PET-MAD choosing the steps, 2 runs (2 to 24 atoms): 13 to 80 s each on 8 vCPUs (AMD EPYC, Intel Xeon).", "r²SCAN+rVV10 single point of a molecule in the DFT code, with a search for lower electronic states, 2 runs (2 to 24 atoms): 18 to 152 s each on 8 vCPUs (AMD EPYC, Intel Xeon).", "search for the step's paths with the learned potential PET-MAD and D3(BJ), 2 runs (158 atoms): 6,873 to 13,183 s each on 16 vCPUs (AMD EPYC, Intel Xeon).", "first guesses at the step's saddles with the learned potential PET-MAD and D3(BJ), 2 runs (158 atoms): 509 to 922 s each on 16 vCPUs (AMD EPYC, Intel Xeon).", "searches for saddles and their ends with a learned potential, and not DFT, 6 runs (158 atoms): 7 to 714 s each on one shared H100.", "turning groups about their bonds, with no energies, 2 runs: 3 to 5 s each on 4 vCPUs (AMD EPYC, Intel Xeon).", "checks of the proposed structures with the learned potential PET-MAD and D3(BJ), 2 runs (158 atoms): 325 to 569 s each on 8 vCPUs (Intel Xeon).", "r²SCAN+rVV10 search for saddles and their ends in the DFT code, with the learned potential PET-MAD choosing the steps, 2 runs (158 atoms): 1,221 to 20,062 s each on 32 vCPUs (AMD EPYC, Intel Xeon).", "r²SCAN+rVV10 search for saddles and their ends in the DFT code, with the learned potential PET-MAD choosing the steps, 2 runs (158 atoms): 3,865 to 4,959 s each on 16 vCPUs (Intel Xeon).", "anneals by molecular dynamics, and relaxations with a learned potential, and not DFT, 2 runs (134 to 158 atoms): 41 to 73 s each on one shared H100.", "rev-vdW-DF2 single point of a molecule in the DFT code, with a search for lower electronic states, 2 runs (2 to 24 atoms): 10 to 75 s each on 8 vCPUs (AMD EPYC, Intel Xeon).", "optB88-vdW single point of a molecule in the DFT code, with a search for lower electronic states, 2 runs (2 to 24 atoms): 10 to 83 s each on 8 vCPUs (AMD EPYC, Intel Xeon).", "HSE06-D3(BJ) single point of a molecule in the DFT code, with a search for lower electronic states (2 atoms): 9 s on 8 vCPUs (AMD EPYC).", "rev-vdW-DF2 single point, with a search for lower electronic states, 3 runs (134 to 158 atoms): 110 to 226 s each on 16 vCPUs (AMD EPYC, Intel Xeon).", "optB88-vdW single point, with a search for lower electronic states, 3 runs (134 to 158 atoms): 80 to 233 s each on 16 vCPUs (AMD EPYC, Intel Xeon).", "HSE06-D3(BJ) single point, with a search for lower electronic states, 3 runs (134 to 158 atoms): 697 to 2,524 s each on 16 vCPUs (AMD EPYC, Intel Xeon).", "rev-vdW-DF2 single points on 4 structures in the DFT code, with a search for lower electronic states (158 atoms): 1,354 s on 16 vCPUs (Intel Xeon).", "optB88-vdW single points on 4 structures in the DFT code, with a search for lower electronic states (158 atoms): 1,153 s on 16 vCPUs (Intel Xeon).", "HSE06-D3(BJ) single points on 4 structures in the DFT code, with a search for lower electronic states (158 atoms): 3,739 s on 16 vCPUs (AMD EPYC).", "search for the lowest product with the learned potential PET-MAD and D3(BJ) (158 atoms): 471 s on 16 vCPUs (Intel Xeon).", "r²SCAN+rVV10 search near a path's top in the DFT code, with the learned potential PET-MAD choosing the steps (158 atoms): 289 s on 16 vCPUs (AMD EPYC).", "HSE06-D3(BJ) single point of a molecule in the DFT code, with a search for lower electronic states (24 atoms): 45 s on 16 vCPUs (AMD EPYC).", "r²SCAN+rVV10 force constants by finite differences in the DFT code, 4 runs (134 to 158 atoms): 595 to 3,749 s each on 16 vCPUs (Intel Xeon).", "r²SCAN+rVV10 force constants by finite differences in the DFT code, 2 runs (2 to 24 atoms): 25 to 1,972 s each on 8 vCPUs (AMD EPYC, Intel Xeon)."]}